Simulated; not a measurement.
{"formula": "Pb2O3", "space_group": "R-3", "property": "point defect", "of": {"defect": "C on O's site"}, "method": {"name": "r²SCAN+rVV10 supercell at one k-point, searched from several starting structures in PBEsol, corrected for its size, and set against HSE06's band edges", "program": "VASP 6.6.1, with our DFT code for the band edges and the permittivity, and pydefect 0.10.1 for the correction", "known_error": "Twenty-four acceptors' levels were 0.26 eV from measured ones on average, and mostly too deep; formation energies were 0.5 eV off for Schottky and Frenkel pairs, nearly all in halides, and a like calculation of neutral oxygen vacancies was 0.8 eV off."}, "notes": ["Charges from +4 to −2 were calculated, in a supercell of 60 atoms whose images lie 10.6 Å apart. There, at one mean-value k-point, away from Γ, VASP relaxed 21 defect structures with PBEsol, and then, with r²SCAN+rVV10, the best at each charge that the defect held. A relaxation stops, often at its first step in the second functional, once it is predicted to gain under 4 meV more in the first or 8 meV in the second, and that gain is counted. One that runs out of steps may have up to 50 meV left. The size correction (after Kumagai and Oba) uses a static permittivity of 15.2 to 15.6 by axis.", "Only the nearest neighbours are listed, so longer bonds may be left out.", "The remaining notes are on the crystal's structure and ground state.", "The gap in r²SCAN+rVV10 is typically 20 to 30% too narrow, by our tests."], "caution": "Some of these results are doubtful; see the notes after them.", "structure": {"cell": {"a": 5.712, "c": 17.947}, "sites": [["Pb", "6c", 0, 0, 0.1242], ["Pb", "6c", 0, 0, 0.3381], ["O", "18f", 0.0082, 0.3648, 0.9338]], "relaxed_in": "r²SCAN+rVV10", "starting_structure": "a calculated one from the Open Quantum Materials Database"}, "values": {"stable_charges": null, "transition_levels": null, "formation_energy_with_fermi_level_at_valence_band_top_eV": null, "formation_energy_with_fermi_level_in_mid_gap_eV": null}, "ground_state": {"method": "r²SCAN+rVV10", "program": "our DFT code", "energy_above_hull_meV_per_atom": 38, "magnetic_order": "none"}, "notes_on_the_results": {"notes": ["The band edges are HSE06's, by our DFT code, 2.3 eV apart. Aligned by the mean electrostatic potential, HSE06's valence-band top lies 0.38 eV below r²SCAN+rVV10's, and its conduction-band bottom 0.23 eV above r²SCAN+rVV10's, whose gap is 1.66 eV with the supercell's settings. These values leave out spin–orbit coupling, which narrows the ground state's gap by 0.06 eV. Unless it is said below, a deep level stays put while those edges move, so its depth changes by that edge's shift.", "The defect's levels aren't settled, since at a charge of +4, +3, +2 and 0 the whole cell rearranged. Started from the same rearrangement, the perfect supercell gains nothing that matters in PBEsol, so the rearrangement is the defect's own, and reaches too far for this cell.", "The study goes on without counting those runs of the defect, so none of the numbers below is settled. That leaves no calculated state at a charge of +4 and +3, though one there may be stable. It may lie far lower, so any formation energy below may be far too high, and any charge beyond those that were calculated is a guess. As the Fermi level rises through the gap, the defect's charge goes from +2 to +1, then −1, then −2. (+2/+1) lies 0.69 eV above the valence-band top and 1.59 eV below the conduction-band bottom. (+1/−1) lies 1.07 eV above the valence-band top and 1.21 eV below the conduction-band bottom. It takes more than one electron at once, but there the charge 0 lies 0.01 eV higher, so near that a negative U isn't shown. (−1/−2) lies 1.95 eV above the valence-band top and 0.33 eV below the conduction-band bottom.", "At a charge of −2, it has 4 Pb at 2.21 to 2.65 Å, where O had 3 Pb at 2.17 to 2.31 Å, and lies 0.3 Å off the site. At a charge of −1, with one unpaired electron and 64% of the atoms' spin on one C, it has 3 Pb at 2.24 to 2.42 Å, where O had 3 Pb at 2.17 to 2.31 Å. At a charge of +1, with one unpaired electron and 57% of the atoms' spin on one C, it has 4 Pb at 2.28 to 2.74 Å, where O had 3 Pb at 2.17 to 2.31 Å, and lies 0.5 Å off the site. At a charge of +2, it has 4 Pb at 2.30 to 2.43 Å, where O had 3 Pb at 2.17 to 2.31 Å, and lies 0.6 Å off the site, and one O atom has moved 0.8 Å towards the defect's site.", "Formation energy, not settled: 10.42 eV with the Fermi level in mid-gap (8.73 eV at the valence-band top and 8.95 eV at the conduction-band bottom), with chemical potentials, counted from the elements at 0 K, of −4.15 eV for C and −0.43 eV for O, in equilibrium with solid PbO₂ from the Materials Project, solid Pb₃O₄ from the Materials Project and solid Pb₂O(CO₃) from the Materials Project. By these energies the crystal can't form from O₂ at 1000 K and 1 bar (−1.10 eV for O), so, of the growths that its competing phases allow, the one that needs the least of that gas is taken, whether or not it is the best. These energies put the crystal 33 meV per atom above its competing phases of other formulas, so it is taken as level with them, which narrows the chemical potentials' range or fixes them.", "At a charge of +1 the defect can capture an electron from the conduction-band bottom, which frees 1.20 eV. Its luminescence isn't settled, since its levels aren't, so these numbers are only for information. The atoms then move, by 3.8 amu^½ Å in mass-weighted distance, and give 0.46 eV to phonons, so the emission peaks at 0.74 eV. Of that relaxation, 0.18 eV is the correction for the cell's size, mostly for the ions' polarisation beyond it. The motion and its forces are only those within the cell. By the forces that set off that motion, the phonons' mean energy is 46 meV, and so the Huang–Rhys factor is 9.9. That makes the band 0.34 eV wide at half its height in the cold, and 0.40 eV at 300 K. The two states' parabolas cross 0.30 eV up, which is the classical barrier to capture without light. Any error in HSE06's gap passes into these energies. This capture is at the level (+1/0), 1.08 eV above the valence-band top and 1.20 eV below the conduction-band bottom. That isn't among the levels above, since the state at a charge of 0 misses being stable by 0.01 eV where it comes nearest. In that state, it has 4 Pb at 2.31 to 2.61 Å, where O had 3 Pb at 2.17 to 2.31 Å, and lies 0.6 Å off the site.", "At a charge of +4, +2 and 0 at least one starting structure didn't settle, or rearranged the whole cell, and is left out.", "These further numbers aren't settled. States at a charge of +4, +3, +2 and 0 aren't counted, since the whole cell rearranged. If they are counted, then by r²SCAN+rVV10's own states, at +4, +3, +2, +1, 0, −1 and −2, (+4/0) lies 0.22 eV above the valence-band top, the uncounted state at a charge of +3 misses being stable by 3.26 eV and the uncounted state at a charge of +2 misses being stable by 0.44 eV. A carrier in a wide orbital is counted from its band edge there, and moves with it from r²SCAN to HSE06. The energy of so spread a hole depends on the cell. At its one k-point, the perfect crystal's highest filled level lies 0.04 eV below the valence-band top. The formation energy in mid-gap is then 6.23 eV, under the conditions of growth that favour the defect most.", "The remaining notes are on the crystal's structure and ground state.", "The crystal lies 38 meV per atom above another structure of this formula, one from the Materials Project in space group P2_1/c."]}, "run_times": {"this_property": ["Our DFT code, r²SCAN single point, 2 runs (10 atoms): 4 s (4×4×4 k-mesh) and 11 s (245 k-points) on 4 vCPUs (AMD EPYC).", "Our DFT code, r²SCAN single point with band energies, 4 runs (10 atoms): from 5 s (100 k-points, bands at 4 k-points) to 10 s (4×4×4 k-mesh, bands at 72 k-points) on 4 vCPUs (AMD EPYC), summing to 29 s.", "Our DFT code, HSE06 single point with band energies (10 atoms, 4×4×4 k-mesh, bands at 4 k-points): 57 s on 16 vCPUs (AMD EPYC).", "Our DFT code, r²SCAN DFPT Γ-point phonons, permittivity and Born charges with their ground state (10 atoms, 98 k-points, further k-points of its own for the field's response): 32 s on 16 vCPUs (AMD EPYC).", "pydefect, finite-size charge corrections, 40 runs: 2 to 4 s each on 4 vCPUs (AMD EPYC), summing to 1.7 min.", "Its runs, timed or not, include those on the perfect crystal, and any on an element, but not those behind its hull of competing phases."]}}